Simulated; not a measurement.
{"property": "how strain changes a hop's barrier", "host": "monoclinic HfO2", "formula": "HfO2", "defect": "N on a site of O paired with a vacancy of O", "symbol": "N_O–v_O", "method": "Plane-wave PAW DFT, in a supercell of 144 sites with one k-point away from Γ, Gaussian smearing of 0.01 eV and no symmetry, at 0 K and without vibrations, dispersion or spin–orbit coupling. The starts are the lowest form and the highest saddle of the lowest path for long-range travel that a search with elastic bands had found in r²SCAN, without strain and with an older build. That path keeps the vacancy within 4.2 Å of the guest. r²SCAN relaxed the atoms to 0.005 eV/Å without strain, and to 0.01 at each strain of the series. The saddle, to twice those forces, came from a minimum-mode search that tested its curvature and order once but not its ends, and was mostly followed by relaxations across that mode and our own Newton steps along it. HSE06 and PBEsol each moved the atoms again, without strain. Each method has its own lattice and elastic constants, and its cutoff's middle is 570 eV in r²SCAN, 510 eV in HSE06 and 510 eV in PBEsol. Each relaxed cell was searched for lower electronic states. A strained one starts from the unstrained structure and magnetic order, so another form may come lower under strain. Dipoles come from the stress less the perfect supercell's, averaged over the defect's own symmetry. Charged formation energies have Kumagai and Oba's correction, with r²SCAN's static permittivity and its slope in the strain. Their dipoles take the band edge's own slope, in place of the program's estimated offset. A barrier is a plain difference of energies.", "known_error": "This kind missed its check against measurements. The main methods missed five measured migration volumes, all small, by 93% of their mean size on average. Only one was in a host with a gap, germanium, where r²SCAN has the right sign but over twice the size. No saddle's anisotropy was checked. A migration volume can depend on the supercell's size, mostly in oxides and Ge. In r²SCAN a larger supercell changed 13 of 77 migration volumes by over 10% and 0.5 Å³, with a median of 19% among those. Ten of them were among the 32 in oxides, and two among the five in Ge.", "definitions": "Strain and stress are positive in tension. The conventional cell's a lies along x and its b in the plane of x and y, and tensors are listed as xx, yy, zz, yz, xz and xy. The elastic dipole is minus the formation energy's slope in the strain, with the atoms' chemical potentials fixed. The relaxation volume is that energy's slope in the pressure, where 1 Å³ is 6.24 meV/GPa. It's the crystal's change of volume at a fixed number of sites. An atom's listed neighbours are only its nearest, and may leave out bonds that are over about a tenth longer. So these volumes and the series leave out the new site that a vacancy's atom may take elsewhere, which its formation volume and enthalpy would include. A charged defect's values depend on where its electrons go, and have the Fermi level tied to the valence band's top unless they name the conduction band. Where a strain splits either edge, dipoles and slopes take its mean. The barrier is the saddle's energy over the lowest form's, which needn't lie beside it, and leaves out the defect's formation. The migration dipole is the saddle's less the mean over the lowest form's orientations, and a positive migration volume means that pressure raises the barrier. Under biaxial strain the crystal is a film on the named plane with a free face, and under uniaxial stress a bar along the named direction with free sides, both by linear elasticity.", "notes": ["Another saddle on the path lay within 0.15 eV of this one, and could become the highest under strain.", "Another path's top lay within 0.15 eV of this saddle, and could come lower under strain.", "This charge needn't be the stable one at a given Fermi level.", "Without strain, one such path runs only along one line, or any equivalent one, and the search found none as low that spreads further."], "host_crystal": {"space_group": "P2_1/c", "a_b_c_Å": {"r²SCAN": [5.113, 5.182, 5.295], "HSE06": [5.127, 5.174, 5.302], "PBEsol": [5.096, 5.177, 5.271]}, "β_in_r²SCAN_degrees": 99.5, "volume_per_atom_Å3": {"r²SCAN": 11.53, "HSE06": 11.56, "PBEsol": 11.43}, "bulk_modulus_GPa": {"r²SCAN": 195, "HSE06": 209, "PBEsol": 185}, "elastic_constants_in_r²SCAN_GPa": {"C11": 346, "C12": 180, "C13": 97, "C15": 48, "C22": 431, "C23": 173, "C25": -9, "C33": 280, "C35": 8, "C44": 96, "C46": -11, "C55": 100, "C66": 142}, "band_gap_eV": {"r²SCAN": 4.59, "HSE06": 5.72, "PBEsol": 3.97}, "gap_under_pressure_meV_per_GPa": {"r²SCAN": 5.4, "HSE06": 0.4, "PBEsol": 9.3}}, "lowest_form": {"charge": 1, "net_spin_μB": 0, "structure_in_r²SCAN": {"point_group_within_0.1_Å": "1", "in_words": "One N has 4 Hf at 2.06 to 2.29 Å, and lies 0.36 Å from a site of O, which in the perfect crystal has 4 neighbours at a mean 2.20 Å. A site of O, which in the perfect crystal has 3 neighbours at a mean 2.08 Å, is empty, with 3 Hf at 2.25 to 2.30 Å from its middle.", "nearest_atoms_Å": ["N 0.99 -0.22 0.40", "Hf -0.20 0.93 1.64", "Hf 0.32 -1.44 -1.18", "Hf 2.32 1.25 -0.65", "Hf -2.91 1.39 -0.71", "Hf 1.91 -1.70 1.88"]}, "Bader_charges_and_volumes_in_r²SCAN": "N -1.80 e and 15.7 Å³; the perfect host's Hf +2.73 e and 9.8 Å³; the perfect host's O -1.36 e and 12.4 Å³", "elastic_dipole_eV": {"r²SCAN": [-0.5, 1.0, 2.3, 0.6, 0.1, -3.1], "HSE06": [-0.8, 0.9, 2.1, 0.7, 0.3, -3.3], "PBEsol": [-0.8, 1.1, 1.7, 0.7, 0.3, -3.0]}, "relaxation_volume_Å3": {"r²SCAN": 0.8, "HSE06": 0.5, "PBEsol": 0.4}, "relaxation_volume_with_the_Fermi_level_at_the_conduction_band_Å3": {"r²SCAN": 1.7, "HSE06": 0.6, "PBEsol": 1.9}}, "saddle": {"charge": 1, "net_spin_μB": 0, "structure_in_r²SCAN": {"point_group_within_0.1_Å": "1", "in_words": "One N has 3 Hf at 2.00 to 2.09 Å, and lies on a site of O, which in the perfect crystal has 3 neighbours at a mean 2.08 Å. One O lies between the sites, with 1 Hf at 1.96 Å. A site of O, which in the perfect crystal has 3 neighbours at a mean 2.08 Å, is empty, with 2 Hf at 2.12 to 2.13 Å and 1 Hf at 2.30 Å from its middle. A site of O, which in the perfect crystal has 3 neighbours at a mean 2.08 Å, is empty, with 3 Hf at 2.11 to 2.23 Å from its middle.", "nearest_atoms_Å": ["O 0.42 -0.17 -0.78", "N -0.63 0.34 1.65", "Hf -1.43 -0.33 -0.17", "Hf 1.10 -0.58 2.02", "Hf -1.76 1.82 2.39", "Hf 1.66 2.25 -0.60", "Hf 1.63 -2.97 -0.74", "Hf -0.96 1.92 -2.96"]}, "Bader_charges_and_volumes_in_r²SCAN": "N -1.70 e and 15.3 Å³; O -1.35 e and 15.7 Å³", "elastic_dipole_eV": {"r²SCAN": [-1.7, -3.0, -1.9, 2.3, 4.8, -0.9], "HSE06": [-1.8, -2.5, -1.8, 2.5, 4.5, -1.2], "PBEsol": [-1.7, -3.1, -1.9, 2.1, 4.6, -0.9]}, "relaxation_volume_Å3": {"r²SCAN": -2.5, "HSE06": -2.1, "PBEsol": -2.7}, "relaxation_volume_with_the_Fermi_level_at_the_conduction_band_Å3": {"r²SCAN": -1.6, "HSE06": -2.0, "PBEsol": -1.2}}, "hop": {"largest_moves_between_its_ends": "O by (0.5, -2.4, 0.9) Å", "barrier_eV": {"r²SCAN": 2.31, "HSE06": 2.43, "PBEsol": 2.23}, "migration_dipole_eV": {"r²SCAN": [-1.2, -3.9, -4.1, 2.3, 4.7, -0.9], "HSE06": [-0.9, -3.4, -3.9, 2.5, 4.2, -1.2], "PBEsol": [-0.9, -4.2, -3.6, 2.1, 4.2, -0.9]}, "migration_volume_Å3": {"r²SCAN": -3.3, "HSE06": -2.6, "PBEsol": -3.2}, "slopes_of_the_barrier": {"meV_per_%_of_biaxial_strain": {"(0 0 1)": {"r²SCAN": 27, "HSE06": 23, "PBEsol": 30}}, "meV_per_%_of_strain_under_uniaxial_stress": {"[1 0 0]": {"r²SCAN": 17, "HSE06": 12, "PBEsol": 11}}}, "classical_rates_with_an_assumed_prefactor_of_1e13_per_s": {"at_400_°C": {"log10_of_hops_per_s": {"r²SCAN": -4.3, "HSE06": -5.2, "PBEsol": -3.7}, "factor_at_1_GPa_of_pressure": {"r²SCAN": 1.4, "HSE06": 1.3, "PBEsol": 1.4}, "range_of_the_methods_in_decades": 1.5}, "at_1000_°C": {"log10_of_hops_per_s": {"r²SCAN": 3.8, "HSE06": 3.4, "PBEsol": 4.2}, "factor_at_1_GPa_of_pressure": {"r²SCAN": 1.2, "HSE06": 1.2, "PBEsol": 1.2}, "range_of_the_methods_in_decades": 0.8}}}, "agreement_of_the_methods": "Each of the defect's volumes and slopes has 3 methods. Of the 7 that aren't close to zero, they agree on every sign, and their range is a median 32% of the largest size. With r²SCAN in a supercell of 288 sites with its own shape and k-point, the migration volume is -3.2 Å³ against -3.3, which differs by 1% of the host's volume per atom. Its dipole's components change by up to 0.2 eV and its principal values by 0.1, of at most 8.7. The barrier there is 2.31 eV again.", "series_in_r²SCAN": {"hydrostatic_pressure": {"volume_change_%": [-1.5, 0.0, 1.5], "pressure_GPa": [2.81, 0.0, -3.03], "lowest_form": {"mean_distance_from_N_to_its_4_nearest_Hf_Å": [2.162, 2.175, 2.189], "mean_distance_from_an_empty_site_of_O_to_its_neighbours_Å": [2.264, 2.274, 2.288]}, "saddle": {"mean_distance_from_N_to_its_3_nearest_Hf_Å": [2.028, 2.032, 2.036], "mean_distance_from_an_empty_site_of_O_to_its_neighbours_less_any_that_has_left_its_site_Å": [2.17, 2.178, 2.189]}, "barrier_eV": [2.253, 2.313, 2.365]}, "biaxial_strain_on_(0 0 1)": {"strain_%": [-2.0, -1.0, 0.0, 1.0, 2.0], "stress_GPa": [-8.93, -4.41, 0.0, 4.25, 8.31], "volume_change_per_unit_strain": 1.05, "lowest_form": {"mean_distance_from_N_to_its_4_nearest_Hf_Å": [2.16, 2.167, 2.175, 2.184, 2.192], "mean_distance_from_an_empty_site_of_O_to_its_neighbours_Å": [2.243, 2.258, 2.274, 2.291, 2.307]}, "saddle": {"mean_distance_from_N_to_its_3_nearest_Hf_Å": [2.02, 2.026, 2.032, 2.038, 2.045], "mean_distance_from_an_empty_site_of_O_to_its_neighbours_less_any_that_has_left_its_site_Å": [2.143, 2.16, 2.178, 2.196, 2.212]}, "barrier_eV": [2.211, 2.272, 2.313, 2.328, 2.315]}, "uniaxial_stress_along_[1 0 0]": {"strain_%": [-1.0, 0.0, 1.0], "stress_GPa": [-2.36, 0.0, 2.48], "volume_change_per_unit_strain": 0.52, "lowest_form": {"mean_distance_from_N_to_its_4_nearest_Hf_Å": [2.173, 2.175, 2.178], "mean_distance_from_an_empty_site_of_O_to_its_neighbours_Å": [2.272, 2.274, 2.279]}, "saddle": {"mean_distance_from_N_to_its_3_nearest_Hf_Å": [2.032, 2.032, 2.032], "mean_distance_from_an_empty_site_of_O_to_its_neighbours_less_any_that_has_left_its_site_Å": [2.177, 2.178, 2.18]}, "barrier_eV": [2.295, 2.313, 2.326]}}, "run_times": ["r²SCAN relaxation and search for lower states of the perfect supercell, in the DFT code (144 atoms): 178 s on 16 vCPUs (AMD EPYC).", "r²SCAN relaxation and search for lower states, in the DFT code (143 atoms): 116 s on 16 vCPUs (AMD EPYC).", "r²SCAN relaxations and searches for lower states under strain of the perfect supercell, in the DFT code, 3 runs (144 atoms): 237 to 475 s each on 16 vCPUs (AMD EPYC).", "r²SCAN relaxations and searches for lower states under strain, in the DFT code (143 atoms): 1,045 s on 16 vCPUs (AMD EPYC).", "r²SCAN saddle search and search for lower states, in the DFT code (143 atoms): 411 s on 16 vCPUs (AMD EPYC).", "r²SCAN saddle searches and searches for lower states under strain, in the DFT code (143 atoms): 1,159 s on 16 vCPUs (AMD EPYC).", "HSE06 relaxation and search for lower states of the perfect supercell, in the DFT code (144 atoms): 42 s on one H200.", "HSE06 relaxation and search for lower states, in the DFT code (143 atoms): 42 s on one H200.", "HSE06 saddle search and search for lower states, in the DFT code (143 atoms): 44 s on one H200.", "PBEsol relaxation and search for lower states of the perfect supercell, in the DFT code (144 atoms): 105 s on 8 vCPUs (AMD EPYC).", "PBEsol relaxation and search for lower states, in the DFT code (143 atoms): 117 s on 8 vCPUs (AMD EPYC).", "PBEsol saddle search and search for lower states, in the DFT code (143 atoms): 145 s on 8 vCPUs (AMD EPYC).", "r²SCAN relaxation and search for lower states of the perfect supercell, in the DFT code (288 atoms): 369 s on 32 vCPUs (AMD EPYC).", "r²SCAN relaxation and search for lower states, in the DFT code (287 atoms): 376 s on 32 vCPUs (AMD EPYC).", "r²SCAN saddle search and search for lower states, in the DFT code (287 atoms): 348 s on 32 vCPUs (AMD EPYC)."]}